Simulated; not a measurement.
{"formula": "C10H14N8O4S2", "space_group": "P2_1/c", "property": "point defect", "of": {"defect": "S vacancy"}, "method": {"name": "r²SCAN+rVV10 supercell at one k-point, searched from several starting structures in PBEsol, corrected for its size, and set against HSE06's band edges", "program": "VASP 6.6.1, with our DFT code for the band edges and the permittivity, and pydefect 0.10.1 for the correction", "known_error": "Seven anion vacancies' levels were 0.6 eV from measured ones on average; formation energies were 0.5 eV off for Schottky and Frenkel pairs, nearly all in halides, and a like calculation of neutral oxygen vacancies was 0.8 eV off."}, "notes": ["Charges from +2 to −2 were calculated, in a supercell of 152 atoms whose images lie 12.1 Å apart. There, at one mean-value k-point, away from Γ, VASP relaxed 16 defect structures with PBEsol, and then, with r²SCAN+rVV10, the best at each charge that the defect held. A relaxation stops, often at its first step in the second functional, once it is predicted to gain under 4 meV more in the first or 8 meV in the second, and that gain is counted. One that runs out of steps may have up to 50 meV left. The size correction (after Kumagai and Oba) uses a static permittivity of 3.3 to 4.2 by axis.", "Only the nearest neighbours are listed, so longer bonds may be left out.", "The remaining notes are on the crystal's structure and ground state.", "In a crystal of molecules, the gap in r²SCAN+rVV10 was typically 35 to 45% narrower than by G₀W₀ in our tests."], "caution": "Some of these results are doubtful; see the notes after them.", "values": {"stable_charges": null, "transition_levels": null, "formation_energy_with_fermi_level_at_valence_band_top_eV": null, "formation_energy_with_fermi_level_in_mid_gap_eV": null}, "structure": {"cell": {"a": 6.108, "b": 11.164, "c": 10.744, "beta": 93.08}, "sites": [["C", "4e", 0.0303, 0.2206, 0.4942], ["C", "4e", 0.2488, 0.5987, 0.0081], ["C", "4e", 0.3207, 0.0551, 0.1563], ["C", "4e", 0.3888, 0.1596, 0.0785], ["C", "4e", 0.4537, 0.5379, 0.0511], ["H", "4e", 0.0957, 0.7135, 0.2518], ["H", "4e", 0.1479, 0.0076, 0.2939], ["H", "4e", 0.2748, 0.6925, 0.6913], ["H", "4e", 0.3835, 0.2433, 0.1304], ["H", "4e", 0.4209, 0.0169, 0.6326], ["H", "4e", 0.429, 0.1065, 0.4163], ["H", "4e", 0.4495, 0.6417, 0.4546], ["O", "4e", 0.1641, 0.0787, 0.2316], ["O", "4e", 0.4067, 0.5434, 0.6483], ["N", "4e", 0.0445, 0.1614, 0.5999], ["N", "4e", 0.1339, 0.5847, 0.9023], ["N", "4e", 0.151, 0.6839, 0.0765], ["N", "4e", 0.2246, 0.7201, 0.1957], ["S", "4e", 0.2074, 0.1726, 0.9388]], "relaxed_in": "r²SCAN+rVV10", "starting_structure": "a measured one from the Crystallography Open Database"}, "ground_state": {"method": "r²SCAN+rVV10", "program": "our DFT code", "energy_above_hull_meV_per_atom": 243, "magnetic_order": "none"}, "notes_on_the_results": {"notes": ["The band edges are HSE06's, by our DFT code, 5.0 eV apart. Aligned by the mean electrostatic potential, HSE06's valence-band top lies 0.48 eV below r²SCAN+rVV10's, and its conduction-band bottom 0.51 eV above r²SCAN+rVV10's, whose gap is 4.00 eV with the supercell's settings. Unless it is said below, a deep level stays put while those edges move, so its depth changes by that edge's shift.", "The defect's levels aren't settled, since at a charge of −2 a run didn't finish or didn't settle.", "The study goes on without counting those runs of the defect, so none of the numbers below is settled. The perfect crystal itself may gain by the distortion that one of the defect's states sets off. As the Fermi level rises through the gap, the defect's charge goes from 0 to −2. (0/−2) lies 3.94 eV above the valence-band top and 1.05 eV below the conduction-band bottom. It takes more than one electron at once, but there the charge −1 lies 0.04 eV higher, so near that a negative U isn't shown.", "At a charge of 0, one H atom nearby moves 3.1 Å, into the empty site, and then has 1 C at 1.10 Å, while one other H atom moves 1.9 Å towards the site, and two C have formed a bond of 1.49 Å. At a charge of −2, one H atom nearby moves 2.8 Å, into the empty site, and then has 1 C at 1.09 Å, while 2 other H atoms move 1.4 to 1.5 Å, and two C have formed a bond of 1.49 Å.", "Formation energy, not settled: −0.08 eV with the Fermi level in mid-gap (−0.08 eV at the valence-band top and −2.18 eV at the conduction-band bottom), with a chemical potential, counted from the element at 0 K, of 0.00 eV for S, in equilibrium with elemental C, elemental S and solid C₃H₆N₆. By these energies the crystal can't form from H₂, N₂ and O₂ at 1000 K and 1 bar (−0.71 eV for H, −1.03 eV for N and −1.10 eV for O), so, of the growths that its competing phases allow, the one that needs the least of those gases is taken, whether or not it is the best. Where the energy is below zero, the defect would form until it had moved the Fermi level. These energies put the crystal 241 meV per atom above its competing phases of other formulas, so it is taken as level with them, which narrows the chemical potentials' range or fixes them.", "At a charge of −2 the defect can capture a hole from the valence-band top, which frees 3.90 eV. Its luminescence isn't settled, since its levels aren't, so these numbers are only for information. The atoms then move, by 5.8 amu^½ Å in mass-weighted distance, and give 1.34 eV to phonons, so the emission peaks at 2.56 eV. Of that relaxation, 0.11 eV is the correction for the cell's size, mostly for the ions' polarisation beyond it. The motion and its forces are only those within the cell. By the forces that set off that motion, the phonons' mean energy is 90 meV, and so the Huang–Rhys factor is 15. That makes the band 0.82 eV wide at half its height in the cold, and 0.84 eV at 300 K. The two states' parabolas cross 1.2 eV up, which is the classical barrier to capture without light. Any error in HSE06's gap passes into these energies. This capture is at the level (−1/−2), 3.90 eV above the valence-band top and 1.09 eV below the conduction-band bottom. That isn't among the levels above, since the state at a charge of −1 misses being stable by 0.04 eV where it comes nearest. In that state, with one unpaired electron and 72% of the atoms' spin on one C and one S, one H atom nearby moves 3.1 Å, into the empty site, and then has 1 C at 1.10 Å, while one other H atom moves 1.9 Å towards the site, and two C have formed a bond of 1.49 Å.", "At a charge of −2 at least one starting structure didn't settle, or rearranged the whole cell, and is left out.", "The remaining notes are on the crystal's structure and ground state.", "Its volume ends 6% smaller than in the measured structure from which it began. The calculation leaves out thermal and zero-point expansion."]}, "run_times": {"this_property": ["Our DFT code, r²SCAN single point, 2 runs (76 atoms): 15 s (16 k-points) and 33 s (54 k-points) on 16 vCPUs (Intel Xeon).", "Our DFT code, r²SCAN single point with band energies, 4 runs (76 atoms): from 27 s (16 k-points, bands at 26 k-points) to 85 s (16 k-points, bands at 64 k-points) on 16 vCPUs (Intel Xeon), summing to 3.3 min.", "Our DFT code, HSE06 single point with band energies (76 atoms, 12 k-points, bands at 2 k-points): 3.6 min on 32 vCPUs (Intel Xeon).", "Our DFT code, r²SCAN DFPT Γ-point phonons, permittivity and Born charges with their ground state (76 atoms, 16 k-points, further k-points of its own for the field's response): 3.4 min on 16 vCPUs (AMD EPYC).", "pydefect, finite-size charge corrections, 24 runs: 2 to 4 s each on 4 vCPUs (AMD EPYC), summing to 63 s.", "Its runs, timed or not, include those on the perfect crystal, and any on an element, but not those behind its hull of competing phases."]}}